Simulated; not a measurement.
{"formula": "Li2GeTeO6", "space_group": "R3", "property": "electric field gradients and quadrupole couplings", "method": {"name": "r²SCAN", "program": "dft", "known_error": "In our tests on 74 crystals, 83 quadrupole couplings of various elements lay typically 10% from the measured ones, and within 25% four times in five, though small ones can be far off."}, "notes": ["The gradients are for atoms at rest. Vzz is the tensor's principal value of largest size. A coupling is the size of eQVzz/h, for the isotope's tabulated quadrupole moment Q (Stone, IAEA, INDC(NDS)-0833, 2021). A site's number counts its element's sites in the structure's order.", "Spin–orbit coupling is left out, which can move the gradients at and beside Te. In our tests it moved some heavy elements' by next to nothing, and Bi's in Bi₂Se₃ by over half.", "The remaining notes are on the crystal's structure and ground state.", "The gap in r²SCAN is typically 20 to 30% too narrow, by our tests."], "caution": "Some of these results are doubtful; see the notes after them.", "values": {"sites": {"Li1": {"Vzz_1e21_V_per_m2": 0.118, "asymmetry": 0.0, "Vzz_axis": "along c", "isotope": "7Li", "quadrupole_coupling_size_MHz": 0.115, "highest_NQR_line_MHz": 0.057}, "Li2": {"Vzz_1e21_V_per_m2": 0.071, "asymmetry": 0.0, "Vzz_axis": "along c", "isotope": "7Li", "quadrupole_coupling_size_MHz": 0.069, "highest_NQR_line_MHz": 0.035}, "Ge": {"Vzz_1e21_V_per_m2": 2.0, "asymmetry": 0.0, "isotope": "73Ge", "quadrupole_coupling_size_MHz": 9.49, "highest_NQR_line_MHz": 1.58}, "Te": {"Vzz_1e21_V_per_m2": 3.36, "asymmetry": 0.0}, "O1": {"Vzz_1e21_V_per_m2": 10.5, "asymmetry": 0.84, "isotope": "17O", "quadrupole_coupling_size_MHz": 6.5, "highest_NQR_line_MHz": 1.76}, "O2": {"Vzz_1e21_V_per_m2": -9.84, "asymmetry": 0.91, "isotope": "17O", "quadrupole_coupling_size_MHz": 6.09, "highest_NQR_line_MHz": 1.63}}}, "structure": {"cell": {"a": 5.011, "c": 14.324}, "sites": [["Li", "3a", 0, 0, 0], ["Li", "3a", 0, 0, 0.2652], ["Ge", "3a", 0, 0, 0.4708], ["Te", "3a", 0, 0, 0.7905], ["O", "9b", 0.0147, 0.6395, 0.0552], ["O", "9b", 0.039, 0.3397, 0.5377]], "relaxed_in": "r²SCAN", "starting_structure": "a calculated one from the Materials Project"}, "ground_state": {"method": "r²SCAN", "program": "dft", "energy_above_hull_meV_per_atom": 0, "magnetic_order": "none"}, "notes_on_the_results": {"notes": ["Where the asymmetry is near 1, Vzz's sign and axis say little."]}, "run_times": {"this_property": ["r²SCAN single point with electric field gradients (10 atoms, 432 k-points): 18 s on 4 vCPUs (Intel Xeon)."]}}